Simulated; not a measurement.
{"material": "amorphous SiO₂/largely crystalline HfO₂ with an oxide layer of 75% Ba and 25% Sc", "family": "dipole layers between amorphous silica and largely crystalline hafnia", "design": {"dopant": "Ba", "codopant": "Sc", "share": 25}, "added_cations_1e14_per_cm2": {"Ba": 5.44, "Sc": 1.81}, "method": "Learned potentials made this structure. NEP89 quenched the two films, and PET-MAD relaxed them, and then, with every mass set to 25 u, melted the middle of the stack at 5000 K, held it at 3200 K for 4.5 ps, cooled it to 1400 K in 9 ps and then to 100 K, and relaxed it. r²SCAN at 500 eV (PAW, Γ point, dipole correction) then relaxed it for up to 12 steps, towards 0.12 eV/Å. Atoms tagged 0 stayed where the potentials put them, and those tagged 2 moved as one body. The undoped stacks' and crystalline oxides' values were calculated beforehand in the DFT code, with the same PAW files. A threshold shift is the vacuum step of a blank, which is the same stack with a layer of HfO₂, less this stack's.", "check_against_measurements": "This method missed its check: for six elements, differences between mean shifts were 0.32 V off, where 0.25 was allowed and predicting no change gives 0.44. That supports a large change's direction, and not its size. The other quantities are unchecked. No measured shift was compared for Ba. Measured with Sc alone, in other stacks: −0.05 V for a whole film of its oxide, with fixed charge taken out (Adachi et al., ECS Transactions 11(4), 157, 2007).", "limits": "There is no silicon channel, gate metal or fixed charge, and the layer was put at the interface by hand. The potentials have no explicit long-range electrostatics. PET-MAD's energies favour large dipoles more than r²SCAN's do, so it probably exaggerates differences between layers. The slab's free faces can set its gap. The melt's height is fixed by an assumed volume for each oxide, which the added thickness mostly repeats.", "note": "This is one small glass. Its step scatters from glass to glass by 0.6 to 1.2 V, depending on the layer, so only the mean of many is a prediction. A state's shares are as the DFT code divides it among the atoms, and another division would give other shares.", "zero_of_the_shifts": "The blank only adds HfO₂ to HfO₂, which should shift nothing, yet its vacuum step lies 0.26 ± 0.05 V from that of the stack with no layer, for an unknown cause. So the zero of these shifts is unsure by about that much, and those from the blank were mostly more negative than the measured ones.", "threshold_shift_of_all_cells_V": {"mean": -1.13, "standard_error": 0.088, "cells": 126, "mean_from_the_stack_with_no_layer": -0.873}, "r2SCAN": {"vacuum_step_hafnia_less_silica_eV": -1.497, "slab_gap_eV": 3.037, "highest_filled_state_shares": {"O": 0.94, "Si": 0.06, "Hf": 0.0, "Ba": 0.0, "Sc": 0.0}, "lowest_empty_state_shares": {"O": 0.4, "Si": 0.0, "Hf": 0.6, "Ba": 0.0, "Sc": 0.0}, "threshold_shift_V": -0.43, "largest_force_left_eV_per_angstrom": 0.071, "dopants": {"Ba": {"effective_coordination_number": 5.29, "oxygen_bond_angstrom": 2.687, "share_of_its_oxygens_on_Si": 0.57, "share_of_its_oxygens_on_Hf": 0.5}, "Sc": {"effective_coordination_number": 4.92, "oxygen_bond_angstrom": 2.061, "share_of_its_oxygens_on_Si": 0.7, "share_of_its_oxygens_on_Hf": 0.3}}, "Si_O_Si_bridges": 42, "oxygens_on_one_Si": 12, "O_O_bonds": 0}, "structure_from_the_learned_potentials": {"cell_angstrom": [10.5, 10.5, 29.0], "elements": "O O O O Si O O Si Si Si O O Si O O O O Si Si O O O O O Si Si O Si O O O O O Si Si Si O Si Si Si Si O O O O O O Si O O O O O O O O O O Si Si Si O O Si O O Si O O O Si O O O O O Hf O O Hf O O O O Hf O O O O O O O Hf O Hf O Hf O O Hf O O Hf Hf Hf Hf O Hf Hf O O Hf O O Hf O O O O O O Hf Hf O Hf O O O O O Hf Hf Hf O O Hf O Hf O O Hf O O O O O Ba O Ba O O Sc Ba O Ba O O Ba O Sc Ba", "tags": "10110100000110001001000101100101011111111000110110010101111011101001000121111222212212211111221112221112111221121212212121112112121222221221122211111111111111111", "positions_angstrom": [[6.08, 3.797, 11.682], [8.428, 9.501, 7.161], [1.247, 2.482, 9.351], [7.112, 2.511, 15.67], [6.46, 1.243, 5.685], [0.471, 2.75, 14.116], [7.334, 5.438, 5.402], [0.918, 10.482, 6.199], [5.293, 10.36, 7.93], [8.407, 6.592, 5.86], [3.147, 2.494, 5.768], [9.759, 5.316, 13.112], [7.183, 8.056, 11.009], [2.041, 4.934, 5.738], [6.105, 4.55, 7.652], [6.341, 0.931, 7.277], [5.3, 10.418, 9.515], [0.314, 2.493, 8.012], [7.405, 8.448, 7.857], [3.399, 9.678, 11.127], [0.814, 1.424, 6.922], [8.409, 8.034, 5.03], [5.873, 8.886, 7.468], [6.773, 6.493, 11.313], [0.693, 5.272, 6.606], [4.943, 10.165, 11.05], [9.512, 10.315, 13.108], [3.574, 0.929, 5.813], [9.287, 2.164, 8.405], [5.056, 2.725, 9.49], [3.861, 0.274, 7.289], [3.949, 8.146, 13.639], [2.281, 0.068, 5.301], [2.171, 8.64, 10.888], [5.555, 5.358, 11.356], [5.906, 2.395, 10.818], [1.498, 1.626, 11.932], [1.855, 7.968, 7.735], [9.698, 9.676, 11.668], [8.924, 5.762, 14.453], [3.327, 6.851, 12.997], [7.872, 6.982, 7.352], [10.147, 10.115, 5.25], [5.003, 0.852, 5.015], [6.031, 9.059, 11.597], [1.836, 8.157, 9.395], [0.218, 3.897, 7.271], [8.914, 1.673, 9.938], [2.29, 6.115, 13.98], [9.927, 5.966, 5.835], [1.153, 6.205, 7.834], [4.533, 5.802, 12.509], [7.592, 0.254, 5.024], [3.157, 7.812, 6.95], [3.555, 4.084, 7.779], [5.242, 1.167, 11.702], [2.806, 3.282, 13.502], [9.747, 2.665, 10.951], [0.915, 2.757, 10.925], [6.264, 4.364, 6.02], [1.826, 1.978, 13.549], [0.718, 9.112, 11.468], [1.245, 4.263, 11.374], [4.898, 4.13, 8.692], [2.471, 7.22, 11.621], [6.743, 2.852, 5.57], [3.355, 4.049, 6.153], [4.897, 5.266, 9.875], [0.94, 9.397, 7.403], [4.732, 4.597, 5.464], [8.635, 9.6, 5.552], [7.451, 8.322, 9.456], [4.583, 9.569, 22.17], [7.381, 5.151, 14.603], [0.232, 6.528, 18.842], [5.52, 6.407, 19.28], [7.616, 4.35, 16.579], [7.352, 0.823, 23.929], [2.054, 9.567, 21.964], [0.812, 2.569, 23.552], [7.351, 7.825, 23.941], [8.032, 6.084, 17.861], [7.351, 4.318, 23.936], [4.908, 4.323, 23.978], [4.569, 0.605, 18.504], [4.908, 7.817, 23.981], [4.587, 2.571, 22.165], [8.196, 7.815, 20.145], [8.422, 2.952, 17.901], [8.661, 4.375, 20.379], [1.081, 3.981, 19.213], [3.03, 9.679, 18.236], [6.056, 2.57, 23.558], [9.83, 9.569, 22.172], [4.621, 4.566, 18.61], [5.596, 4.56, 16.864], [7.768, 2.628, 19.756], [4.91, 0.822, 23.981], [7.303, 6.078, 21.98], [6.055, 9.569, 23.562], [1.107, 1.142, 19.165], [2.799, 7.831, 20.198], [7.361, 0.678, 16.636], [0.806, 6.07, 23.554], [2.271, 2.572, 19.869], [1.744, 9.805, 19.812], [10.373, 8.521, 16.408], [3.468, 7.82, 22.449], [6.051, 6.07, 23.562], [2.362, 0.848, 14.513], [8.785, 7.368, 14.544], [8.716, 7.821, 22.463], [6.277, 4.001, 19.596], [7.301, 9.571, 21.976], [7.417, 5.908, 19.766], [4.585, 6.072, 22.162], [10.164, 4.323, 23.983], [5.19, 0.607, 16.653], [2.105, 7.823, 23.928], [8.556, 0.818, 20.378], [9.832, 6.073, 22.168], [1.756, 5.828, 19.752], [7.388, 9.733, 19.767], [3.41, 0.79, 20.358], [3.471, 4.321, 22.446], [3.122, 5.949, 18.282], [9.256, 0.753, 15.906], [2.058, 2.572, 21.964], [8.031, 9.484, 17.913], [2.105, 4.317, 23.921], [4.209, 7.82, 18.604], [3.473, 0.82, 22.447], [8.719, 4.322, 22.461], [10.165, 0.821, 23.981], [9.834, 2.573, 22.169], [0.81, 9.567, 23.553], [0.043, 9.113, 19.298], [8.722, 0.821, 22.458], [2.105, 0.818, 23.917], [5.453, 9.336, 19.333], [9.565, 7.913, 18.071], [2.055, 6.076, 21.968], [10.162, 7.818, 23.985], [7.307, 2.576, 21.974], [9.527, 4.845, 15.718], [7.384, 1.909, 10.378], [4.573, 2.675, 15.222], [8.692, 8.336, 11.588], [10.453, 6.214, 10.394], [4.404, 7.88, 16.727], [7.24, 9.824, 15.205], [1.177, 4.603, 13.425], [6.07, 7.532, 14.966], [3.741, 2.596, 18.333], [8.564, 2.316, 13.568], [9.318, 0.158, 10.392], [3.39, 4.349, 20.371], [0.299, 2.516, 16.945], [6.533, 1.124, 18.882], [9.175, 9.389, 14.983], [2.406, 8.992, 15.596]]}, "structure_after_r2SCAN": {"cell_angstrom": [10.5, 10.5, 29.0], "elements": "O O O O Si O O Si Si Si O O Si O O O O Si Si O O O O O Si Si O Si O O O O O Si Si Si O Si Si Si Si O O O O O O Si O O O O O O O O O O Si Si Si O O Si O O Si O O O Si O O O O O Hf O O Hf O O O O Hf O O O O O O O Hf O Hf O Hf O O Hf O O Hf Hf Hf Hf O Hf Hf O O Hf O O Hf O O O O O O Hf Hf O Hf O O O O O Hf Hf Hf O O Hf O Hf O O Hf O O O O O Ba O Ba O O Sc Ba O Ba O O Ba O Sc Ba", "tags": "10110100000110001001000101100101011111111000110110010101111011101001000121111222212212211111221112221112111221121212212121112112121222221221122211111111111111111", "positions_angstrom": [[6.102, 3.852, 11.684], [8.428, 9.501, 7.161], [1.281, 2.48, 9.317], [7.317, 2.885, 15.664], [6.46, 1.243, 5.685], [0.683, 2.99, 14.024], [7.334, 5.438, 5.402], [0.918, 10.482, 6.199], [5.293, 10.36, 7.93], [8.407, 6.592, 5.86], [3.147, 2.494, 5.768], [9.953, 5.582, 12.996], [7.224, 8.103, 10.998], [2.041, 4.934, 5.738], [6.105, 4.55, 7.652], [6.341, 0.931, 7.277], [5.315, 10.427, 9.51], [0.314, 2.493, 8.012], [7.405, 8.448, 7.857], [3.415, 9.725, 11.112], [0.814, 1.424, 6.922], [8.409, 8.034, 5.03], [5.873, 8.886, 7.468], [6.853, 6.521, 11.25], [0.693, 5.272, 6.606], [4.963, 10.2, 11.05], [9.614, 10.5, 13.011], [3.574, 0.929, 5.813], [9.287, 2.164, 8.405], [5.087, 2.737, 9.493], [3.861, 0.274, 7.289], [4.074, 8.322, 13.59], [2.281, 0.068, 5.301], [2.204, 8.67, 10.86], [5.607, 5.416, 11.326], [5.935, 2.438, 10.83], [1.652, 1.747, 11.899], [1.873, 7.963, 7.708], [9.732, 9.748, 11.623], [9.154, 6.063, 14.347], [3.45, 6.998, 13.012], [7.872, 6.982, 7.352], [10.147, 10.115, 5.25], [5.003, 0.852, 5.015], [6.058, 9.088, 11.579], [1.929, 8.137, 9.372], [0.218, 3.897, 7.271], [8.942, 1.705, 9.946], [2.495, 6.24, 14.056], [9.927, 5.966, 5.835], [1.153, 6.205, 7.834], [4.633, 5.95, 12.478], [7.592, 0.254, 5.024], [3.138, 7.815, 6.868], [3.555, 4.084, 7.779], [5.268, 1.201, 11.691], [3.012, 3.487, 13.344], [9.822, 2.672, 10.945], [0.987, 2.821, 10.881], [6.264, 4.364, 6.02], [2.037, 2.191, 13.474], [0.729, 9.147, 11.378], [1.282, 4.347, 11.27], [4.898, 4.13, 8.692], [2.498, 7.297, 11.679], [6.743, 2.852, 5.57], [3.355, 4.049, 6.153], [4.915, 5.282, 9.865], [0.94, 9.397, 7.403], [4.732, 4.597, 5.464], [8.635, 9.6, 5.552], [7.503, 8.358, 9.448], [4.852, 10.027, 22.091], [7.609, 5.468, 14.511], [0.516, 6.986, 18.8], [5.803, 6.849, 19.214], [7.872, 4.733, 16.516], [7.62, 1.281, 23.851], [2.322, 10.025, 21.885], [1.08, 3.027, 23.473], [7.62, 8.283, 23.863], [8.311, 6.496, 17.788], [7.62, 4.776, 23.857], [5.177, 4.781, 23.9], [4.83, 1.054, 18.435], [5.177, 8.275, 23.902], [4.856, 3.029, 22.086], [8.478, 8.263, 20.064], [8.735, 3.394, 17.839], [8.932, 4.819, 20.304], [1.371, 4.441, 19.122], [3.31, 10.108, 18.162], [6.325, 3.028, 23.48], [10.099, 10.027, 22.094], [4.901, 5.031, 18.524], [5.851, 5.024, 16.769], [8.049, 3.078, 19.671], [5.178, 1.28, 23.902], [7.571, 6.536, 21.902], [6.324, 10.027, 23.483], [1.407, 1.584, 19.079], [3.09, 8.287, 20.136], [7.557, 1.005, 16.559], [1.075, 6.528, 23.476], [2.545, 3.035, 19.781], [2.03, 10.243, 19.741], [10.606, 8.904, 16.342], [3.737, 8.278, 22.371], [6.32, 6.528, 23.483], [2.566, 1.123, 14.511], [9.044, 7.665, 14.465], [8.984, 8.279, 22.384], [6.559, 4.442, 19.484], [7.57, 10.029, 21.898], [7.695, 6.35, 19.692], [4.854, 6.53, 22.083], [10.432, 4.781, 23.904], [5.407, 1.02, 16.576], [2.374, 8.281, 23.849], [8.824, 1.272, 20.299], [10.1, 6.531, 22.09], [2.047, 6.283, 19.683], [7.657, 10.188, 19.706], [3.695, 1.253, 20.277], [3.74, 4.779, 22.368], [3.405, 6.427, 18.207], [9.428, 1.112, 15.773], [2.327, 3.03, 21.885], [8.307, 9.913, 17.856], [2.374, 4.775, 23.842], [4.509, 8.276, 18.538], [3.742, 1.278, 22.368], [8.988, 4.78, 22.383], [10.433, 1.279, 23.902], [10.103, 3.031, 22.09], [1.079, 10.025, 23.475], [0.337, 9.564, 19.2], [8.99, 1.279, 22.38], [2.373, 1.276, 23.839], [5.728, 9.794, 19.277], [9.823, 8.336, 18.026], [2.324, 6.534, 21.889], [10.431, 8.276, 23.907], [7.576, 3.034, 21.896], [9.765, 5.144, 15.602], [7.428, 1.981, 10.417], [4.763, 3.119, 15.207], [8.704, 8.429, 11.607], [10.423, 6.298, 10.345], [4.75, 8.321, 16.668], [7.429, 10.113, 15.17], [1.363, 4.806, 13.309], [6.282, 7.819, 14.842], [4.021, 3.055, 18.237], [8.739, 2.597, 13.548], [9.322, 0.175, 10.326], [3.679, 4.801, 20.288], [0.541, 2.83, 16.839], [6.804, 1.56, 18.782], [9.371, 9.694, 14.925], [2.65, 9.28, 15.569]]}, "run_times": ["melt and quench of 2 cells with the learned potential PET-MAD, 64 runs (161 atoms): 2,143 to 4,355 s each on 4 vCPUs (AMD EPYC, Intel Xeon).", "r²SCAN relaxation, 127 runs (161 atoms): 105 to 1,159 s each on 16 vCPUs (AMD EPYC, Intel Xeon).", "HSE06 single point, 4 runs (161 atoms): 403 to 1,160 s each on 16 vCPUs (AMD EPYC, Intel Xeon)."]}